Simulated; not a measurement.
{"formula": "TlSrAsS4", "space_group": "P2_1/m", "property": "refractive index and optical absorption", "method": {"name": "r²SCAN+rVV10 by independent particles, moved to HSE06's gap, without excitons, local fields, phonons or spin–orbit coupling", "program": "dft", "known_error": "In our tests on 54 crystals with direct gaps over 1.2 eV, it missed the refractive index measured below the gap by 3% on average, while Abbe numbers were about a quarter too high, and absorption near the edge was often only half the measured."}, "notes": ["Local fields, which are strong in a molecule or a molecular ion, would lower the index most along its bonds, and can halve the birefringence. If p, d or f levels of Tl form a band edge, spin–orbit coupling mixes them, which can brighten a weak or forbidden transition, though not one that parity forbids, and can shrink the spread between polarisations.", "The onsets share the error of HSE06's gap. In our tests on 150 semiconductors to which it gave 1 to 4 eV, HSE06 missed the measured gap by 0.3 eV on average, and was up to about 1 eV too narrow in ionic ones.", "Coordinates of k are in the reciprocal axes of the conventional cell.", "The remaining notes are on the crystal's structure and ground state.", "The gap in r²SCAN+rVV10 is typically 20 to 30% too narrow, by our tests."], "caution": "Some of these results are doubtful; see the notes after them.", "structure": {"cell": {"a": 6.813, "b": 6.688, "c": 8.455, "beta": 107.26}, "sites": [["Tl", "2e", 0.2275, 0.25, 0.4299], ["Sr", "2e", 0.2616, 0.25, 0.9437], ["As", "2e", 0.7077, 0.25, 0.8002], ["S", "2e", 0.882, 0.25, 0.0623], ["S", "2e", 0.9005, 0.25, 0.6392], ["S", "4f", 0.4986, 0.0053, 0.2454]], "relaxed_in": "r²SCAN+rVV10", "starting_structure": "a calculated one from the Alexandria database"}, "values": {"refractive_index_at_long_wavelengths": 2.35, "electronic_permittivity": 5.54, "refractive_index_at_589_nm": 2.49, "refractive_index_at_589_nm_by_polarisation": {"at 30° from a": 2.45, "along b": 2.46, "at 13° from c": 2.56}, "birefringence_at_long_wavelengths": 0.081, "birefringence_at_589_nm": 0.104, "abbe_number": null, "onset_of_direct_absorption_at_1_per_μm_eV": 3.1, "onset_above_band_gap_eV": 0.56, "onset_of_direct_absorption_at_10_per_μm_eV": 3.53, "direct_absorption_at_589_nm_per_μm": 0, "efficiency_of_an_ideal_solar_cell_0.5_μm_thick_by_direct_absorption_percent": 3.5}, "ground_state": {"method": "r²SCAN+rVV10", "program": "dft", "energy_above_hull_meV_per_atom": 0, "magnetic_order": "none"}, "notes_on_the_results": {"notes": ["Every transition is moved up by 0.69 eV, which makes the least direct gap 2.75 eV, as in HSE06. The band gap in HSE06 is 2.54 eV, and without phonons nothing is absorbed between the two.", "The transition across r²SCAN+rVV10's least direct gap, at the zone-boundary point k = (0.5, 0, −0.5), is weak: its Kane energy 2|p|²/m is 0.02 eV, as a mean over polarisations. The first transition at that point whose mean Kane energy is 1 eV or more lies 1.25 eV higher.", "Direct absorption that is under 1 per μm, but can still matter in a thick piece, begins at the least direct gap of 2.75 eV.", "Some polarisation reaches 1 per μm at 3.00 eV, and at 3.14 eV all of them do, a spread of 0.15 eV. The first polarisation lies along b and the last at 16° from a, 90° apart.", "Up to 10 eV, the mean ε₂, smoothed by 0.1 eV, has a peak of 9.4 at 6.9 eV.", "The mean index rises by 0.1198 from 656 to 486 nm, for an Abbe number of 12.4, which doesn't count, since with phonons the crystal would absorb some of that light across its indirect gap.", "Sunlight (AM1.5G) offers 5.7 mA/cm² above the band gap of 2.54 eV, of which a film 500 nm thick on a mirror, with no reflection at its front, absorbs 1.7 by direct transitions. With only the radiative loss of a perfect absorber with that gap, a film's efficiency would be 3.5%."]}, "run_times": {"this_property": ["HSE06 single point with band energies (14 atoms, 24 k-points, bands at 7 k-points): 17 s on 16 vCPUs (Intel Xeon).", "r²SCAN+rVV10 single point with independent-particle optics (14 atoms, 48 k-points, 139 bands, k·p interpolation between the k-points): 77 s on 4 vCPUs (AMD EPYC).", "r²SCAN+rVV10 single point with independent-particle optics (14 atoms, 48 k-points, 1 k-point for the optics, 36 empty bands): 26 s on 4 vCPUs (AMD EPYC).", "Together these used 11 vCPU-minutes."]}}